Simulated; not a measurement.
{"material": "VPt₂ on 6H-SiC(0001)", "family": "contacts to silicon carbide", "design": {"semiconductor": "6H-SiC", "face": "(0001)", "contact": "VPt2"}, "name": "VPt₂ on 6H-SiC(0001)", "semiconductor": "6H-SiC", "semiconductor_face": "(0001)", "contact": "VPt2", "contact_structure": "relaxed from COD 1538092", "contact_space_group": "Immm", "spin": "none, so any magnetic order is left out", "terminating_element": null, "segregated_element": null, "method": "Periodic cells of alternating semiconductor and contact, each with two interfaces and its own orientation of the contact, which takes the strain. The learned potential PET-MAD chose each cell's endings and arrangement. Our DFT code then relaxed all but the semiconductor's middle in r²SCAN (PAW, 480 eV). A barrier joins r²SCAN's Fermi level to the bulk's HSE06 band edges through the electrostatic potential in that middle, with spin–orbit coupling in the valence edge. It is the named face's, and the interface energy is the mean of that face's and the opposite one's. The interface energy is against the bulk semiconductor and the strained contact, whose strain energy is the learned potential's, at the chemical potentials given, which are in the middle of any range that is left free, and against the pure element for any added atoms. That with no reservoir has each cell at the potentials that favour it least, of those that the two crystals allow. A relaxation has settled once its forces are under 0.12 eV/Å and the next step promises under 0.03 eV, or once they are under 0.35 eV/Å and two steps have gained under 0.03 eV.", "check_against_measurements": {"summary": "This method failed its comparison with measurements on such contacts. Against 8 published barriers of cleanly laid or reacted contacts on bare 6H-SiC, it was 0.39 eV off (root mean square), and 0.18 eV too high on average. Seven more, on oxygen-covered 3C-SiC, were 0.71 eV too low. Over all 15, the difference between two contacts was 0.51 eV off, which is worse than the 0.41 eV of predicting none, and had the right sign in only 12 of 23 pairs that differ by 0.2 eV or more. Most compounds, and interface energies, are unchecked. The calculated gaps are 0.11 to 0.14 eV under the measured ones in Hara's thesis (Kyoto University). So these values are this method's, and aren't known to be a real contact's.", "properties": {}}, "notes": ["on this polar face the barrier is rough, as the potential's slope in the semiconductor's middle is followed in a straight line to the face", "every interface is clean and at 0 K; the search lets the outer 3 to 4 Å of each crystal mix, which for a reactive metal can take up most or all of the contact, as that may be only 11 Å thick", "the search is short and can miss the lowest arrangement, and the barriers have no image lowering or band bending", "the k-mesh is shifted to leave out the zone's centre, so states at a band's very edge aren't sampled; a negative barrier means that the Fermi level lies in the band, and its size is rough", "VASP supplied the band edges' small steps from the k-mesh to the true extrema, and the spin–orbit shift", "the search could add or remove outer atoms, so the element that meets the contact needn't be the one that usually ends this face"], "caution": "Some of these results are doubtful; see the notes after them.", "electron_barrier_eV": 1.52, "hole_barrier_eV": 1.39, "hse06_band_gap_eV": 2.91, "interface_energy_J_per_m2": 1.12, "interface_energy_with_no_reservoir_J_per_m2": 1.86, "values_are": "means over the cells", "cells_without_a_result": 0, "barrier_standard_error_eV": 0.14, "barrier_standard_error_is": "from the 0.27 eV by which such a contact's cells usually scatter", "chemical_potentials_against_the_elements_eV": {"Si": -0.36, "C": -0.36, "V": -0.9, "Pt": -0.45}, "cells": [{"contact_face": "(013)", "contact_strains_percent": [-0.2, -0.3], "area_angstrom2": 57.4, "formula": "C63Pt35Si71V16", "electron_barrier_eV": 1.45, "hole_barrier_eV": 1.46, "interface_energy_J_per_m2": 1.28, "rough_electron_barrier_at_the_opposite_face_eV": 0.71, "k_mesh": [4, 4, 1], "largest_force_eV_per_angstrom": 0.074, "relaxation_settled": true, "thickest_mixed_layer_angstrom": 0.6, "contact_atoms": 51, "contact_atoms_over_3.6_angstrom_from_the_semiconductors": 33, "structure_from_the_learned_potential": {"lattice_angstrom": [[-1.538, 7.993, 0.0], [-6.153, -5.329, 0.0], [1.423, 5.629, 38.014]], "species": ["V", "V", "Pt", "V", "Pt", "Pt", "Pt", "Pt", "Pt", "V", "V", "Pt", "Pt", "Pt", "Pt", "Pt", "Si", "Si", "Si", "Si", "Si", "Si", "Si", "C", "C", "C", "C", "C", "C", "C", "Si", "Si", "Si", "Si", "Si", "Si", "Si", "C", "C", "C", "C", "C", "C", "C", "Si", "Si", "Si", "Si", "Si", "Si", "Si", "C", "C", "C", "C", "C", "C", "C", "Si", "Si", "Si", "Si", "Si", "Si", "Si", "C", "C", "C", "C", "C", "C", "C", "Si", "Si", "Si", "Si", "Si", "Si", "Si", "C", "C", "C", "C", "C", "C", "C", "Si", "Si", "Si", "Si", "Si", "Si", "Si", "C", "C", "C", "C", "C", "C", "C", "Si", "Si", "Si", "Si", "Si", "Si", "Si", "C", "C", "C", "C", "C", "C", "C", "Si", "Si", "Si", "Si", "Si", "Si", "Si", "C", "C", "C", "C", "C", "C", "C", "Si", "Si", "Si", "Si", "Si", "Si", "Si", "C", "C", "C", "C", "C", "C", "C", "Si", "Si", "Si", "Si", "Si", "Si", "Si", "Pt", "V", "Pt", "Pt", "Pt", "Pt", "Pt", "V", "Si", "Pt", "Pt", "Pt", "Pt", "Pt", "Pt", "V", "V", "V", "Pt", "Pt", "Pt", "V", "V", "V", "Pt", "Pt", "Pt", "Pt", "Pt", "Pt", "V", "V", "V", "Pt", "Pt", "Pt"], "cartesian_positions_angstrom": [[-5.886, -2.578, -16.294], [-3.708, -0.766, -16.236], [-4.917, 4.591, -16.214], [-1.785, 0.917, -16.193], [-2.783, 6.251, -16.162], [-6.955, 2.808, -16.167], [-4.351, 1.775, -16.138], [-6.291, -0.059, -16.039], [-2.246, 3.464, -15.979], [-6.189, 1.671, -14.01], [-1.632, 4.9, -13.996], [-5.886, -3.686, -13.86], [-3.192, 1.695, -13.749], [-4.963, -0.887, -13.719], [-1.587, -0.746, -13.677], [-4.472, 4.285, -13.597], [-3.18, -1.783, -12.354], [-6.484, -1.902, -12.277], [-1.459, 1.122, -12.274], [-2.766, 3.524, -12.243], [-4.76, 0.921, -12.23], [-6.086, 3.298, -12.215], [-1.503, 6.342, -12.183], [-3.092, -1.777, -10.457], [-1.533, 0.897, -10.4], [-6.168, -1.783, -10.401], [-3.053, 3.551, -10.382], [-6.145, 3.535, -10.37], [-4.62, 0.881, -10.374], [-1.539, 6.236, -10.334], [-4.602, 4.442, -9.786], [-4.626, -0.906, -9.78], [-1.56, -0.878, -9.773], [-6.153, -3.553, -9.748], [-3.069, 1.779, -9.751], [-1.533, 4.442, -9.726], [-6.151, 1.774, -9.701], [-4.61, 4.444, -7.896], [-4.618, -0.895, -7.892], [-1.551, -0.886, -7.888], [-6.152, -3.556, -7.874], [-3.078, 1.775, -7.876], [-1.536, 4.442, -7.859], [-6.15, 1.775, -7.845], [-4.612, -2.668, -7.239], [-3.079, 5.332, -7.236], [-3.084, -0.002, -7.236], [-4.611, 2.671, -7.229], [-0.008, -0.002, -7.229], [-1.538, 2.662, -7.228], [-6.15, -0.006, -7.222], [-4.615, -2.666, -5.351], [-6.152, -0.002, -5.341], [-3.081, -0.001, -5.35], [-4.614, 2.668, -5.346], [-0.004, -0.001, -5.346], [-1.54, 2.663, -5.345], [-3.078, 5.331, -5.349], [-6.154, -3.553, -4.716], [-1.54, 4.44, -4.716], [-4.615, -0.891, -4.714], [-6.154, 1.777, -4.716], [-1.542, -0.888, -4.715], [-3.078, 1.776, -4.715], [-4.615, 4.442, -4.715], [-6.153, -3.553, -2.831], [-1.538, 4.441, -2.831], [-4.615, -0.888, -2.831], [-6.153, 1.776, -2.831], [-1.538, -0.888, -2.831], [-3.077, 1.776, -2.831], [-4.615, 4.441, -2.831], [-1.538, 0.888, -2.204], [-3.077, 3.553, -2.204], [-6.153, -1.776, -2.204], [-1.538, 6.217, -2.204], [-3.077, -1.776, -2.204], [-4.615, 0.888, -2.204], [-6.153, 3.553, -2.204], [-1.538, 0.888, -0.317], [-3.077, 3.553, -0.317], [-6.153, -1.776, -0.317], [-1.538, 6.217, -0.317], [-3.077, -1.776, -0.317], [-4.615, 0.888, -0.317], [-6.153, 3.553, -0.317], [-4.615, -2.664, 0.314], [-6.153, 0.0, 0.314], [-3.077, 0.0, 0.314], [-4.615, 2.664, 0.314], [0.0, 0.0, 0.314], [-1.538, 2.664, 0.314], [-3.077, 5.329, 0.314], [-4.615, -2.664, 2.206], [-6.153, 0.0, 2.206], [-3.077, 0.0, 2.206], [-4.615, 2.664, 2.206], [0.0, 0.0, 2.206], [-1.538, 2.664, 2.206], [-3.077, 5.329, 2.206], [-1.538, 0.888, 2.831], [-3.077, 3.553, 2.831], [-6.153, -1.776, 2.831], [-1.538, 6.217, 2.831], [-3.077, -1.776, 2.831], [-4.615, 0.888, 2.831], [-6.153, 3.553, 2.831], [-1.535, 0.892, 4.719], [-3.08, 3.553, 4.724], [-6.15, -1.773, 4.718], [-1.539, 6.219, 4.715], [-3.08, -1.776, 4.722], [-4.613, 0.883, 4.721], [-6.154, 3.553, 4.717], [-6.148, -3.545, 5.347], [-1.537, 4.442, 5.341], [-4.615, -0.89, 5.364], [-6.151, 1.774, 5.34], [-1.542, -0.886, 5.342], [-3.076, 1.773, 5.348], [-4.623, 4.443, 5.353], [-6.148, 1.776, 7.22], [-1.533, 4.442, 7.221], [-1.542, -0.889, 7.223], [-3.076, 1.767, 7.234], [-6.146, -3.538, 7.237], [-4.63, 4.445, 7.249], [-4.617, -0.889, 7.274], [-7.688, 2.67, 7.824], [-3.072, 5.32, 7.842], [-1.544, 2.668, 7.854], [-4.611, 2.661, 7.862], [-6.163, 0.013, 7.877], [-3.069, -0.004, 7.892], [-4.622, -2.66, 7.918], [-7.686, 2.677, 9.682], [-3.054, 5.299, 9.708], [-1.551, 2.667, 9.733], [-4.595, 2.666, 9.743], [-6.172, 0.047, 9.782], [-3.049, -0.022, 9.816], [-4.621, -2.651, 9.904], [-1.459, -0.944, 10.346], [-6.216, -3.584, 10.403], [-6.16, 1.851, 10.416], [-3.066, 1.781, 10.433], [-4.556, 4.424, 10.434], [-4.644, -0.814, 10.454], [-1.527, 4.432, 10.446], [-2.338, 6.524, 12.542], [-5.103, -2.822, 12.622], [-6.132, 2.561, 12.645], [-4.182, 4.522, 12.713], [-5.187, -0.179, 12.778], [-1.36, 3.759, 12.782], [-3.299, 1.808, 12.816], [-0.783, 1.164, 12.854], [-2.924, -0.703, 13.096], [-3.704, -1.996, 14.967], [-5.657, -3.828, 14.985], [-1.57, -0.243, 15.055], [-6.596, 1.299, 15.03], [-2.558, 4.943, 15.086], [-4.575, 3.129, 15.096], [-6.247, -1.289, 15.176], [-2.006, 2.368, 15.206], [-4.068, 0.616, 15.251], [-1.518, 3.793, 17.327], [-3.564, 2.013, 17.336], [-5.617, 0.218, 17.307], [-6.115, 2.835, 17.33], [-1.988, 6.42, 17.321], [-4.076, 4.642, 17.328], [-3.005, -0.72, 17.391], [-5.049, -2.511, 17.386], [-0.938, 1.056, 17.396], [-3.5, 6.071, 19.552], [-5.581, 4.31, 19.589], [-7.607, 2.516, 19.562], [-6.568, -2.852, 19.63], [-2.468, 0.71, 19.62], [-4.485, -1.045, 19.615], [-5.0, 1.598, 19.636], [-7.015, -0.198, 19.653], [-2.947, 3.388, 19.631]]}, "structure_relaxed_in_r2scan": {"lattice_angstrom": [[-1.538, 7.993, 0.0], [-6.153, -5.329, 0.0], [1.52, 5.665, 37.962]], "species": ["V", "V", "Pt", "V", "Pt", "Pt", "Pt", "Pt", "Pt", "V", "V", "Pt", "Pt", "Pt", "Pt", "Pt", "Si", "Si", "Si", "Si", "Si", "Si", "Si", "C", "C", "C", "C", "C", "C", "C", "Si", "Si", "Si", "Si", "Si", "Si", "Si", "C", "C", "C", "C", "C", "C", "C", "Si", "Si", "Si", "Si", "Si", "Si", "Si", "C", "C", "C", "C", "C", "C", "C", "Si", "Si", "Si", "Si", "Si", "Si", "Si", "C", "C", "C", "C", "C", "C", "C", "Si", "Si", "Si", "Si", "Si", "Si", "Si", "C", "C", "C", "C", "C", "C", "C", "Si", "Si", "Si", "Si", "Si", "Si", "Si", "C", "C", "C", "C", "C", "C", "C", "Si", "Si", "Si", "Si", "Si", "Si", "Si", "C", "C", "C", "C", "C", "C", "C", "Si", "Si", "Si", "Si", "Si", "Si", "Si", "C", "C", "C", "C", "C", "C", "C", "Si", "Si", "Si", "Si", "Si", "Si", "Si", "C", "C", "C", "C", "C", "C", "C", "Si", "Si", "Si", "Si", "Si", "Si", "Si", "Pt", "V", "Pt", "Pt", "Pt", "Pt", "Pt", "V", "Si", "Pt", "Pt", "Pt", "Pt", "Pt", "Pt", "V", "V", "V", "Pt", "Pt", "Pt", "V", "V", "V", "Pt", "Pt", "Pt", "Pt", "Pt", "Pt", "V", "V", "V", "Pt", "Pt", "Pt"], "cartesian_positions_angstrom": [[-5.984, -2.577, -16.261], [-3.816, -0.803, -16.188], [-5.01, 4.573, -16.186], [-1.872, 0.921, -16.203], [-2.875, 6.204, -16.145], [-7.071, 2.783, -16.103], [-4.438, 1.776, -16.108], [-6.395, -0.06, -16.003], [-2.323, 3.449, -15.903], [-6.195, 1.691, -14.026], [-1.709, 5.006, -13.971], [-5.774, -3.652, -13.79], [-3.223, 1.594, -13.741], [-5.04, -0.862, -13.731], [-1.5, -0.655, -13.683], [-4.405, 4.213, -13.599], [-3.142, -1.768, -12.476], [-6.491, -1.894, -12.267], [-1.448, 1.169, -12.267], [-2.744, 3.437, -12.236], [-4.761, 0.899, -12.212], [-6.022, 3.282, -12.192], [-1.497, 6.379, -12.16], [-3.077, -1.772, -10.505], [-1.518, 0.909, -10.39], [-6.165, -1.776, -10.394], [-3.043, 3.542, -10.374], [-6.13, 3.536, -10.356], [-4.616, 0.886, -10.36], [-1.529, 6.245, -10.314], [-4.585, 4.455, -9.807], [-4.607, -0.909, -9.801], [-1.558, -0.873, -9.789], [-6.143, -3.547, -9.747], [-3.057, 1.779, -9.746], [-1.527, 4.444, -9.728], [-6.143, 1.779, -9.689], [-4.601, 4.45, -7.9], [-4.606, -0.897, -7.898], [-1.546, -0.884, -7.89], [-6.142, -3.554, -7.868], [-3.07, 1.774, -7.867], [-1.529, 4.444, -7.856], [-6.142, 1.776, -7.835], [-4.601, -2.666, -7.244], [-3.073, 5.336, -7.241], [-3.077, -0.004, -7.24], [-4.602, 2.675, -7.234], [-0.003, -0.001, -7.234], [-1.53, 2.663, -7.23], [-6.139, -0.008, -7.228], [-4.609, -2.666, -5.351], [-6.145, -0.003, -5.342], [-3.077, -0.001, -5.348], [-4.609, 2.67, -5.345], [-0.001, -0.001, -5.345], [-1.534, 2.663, -5.344], [-3.074, 5.332, -5.349], [-6.149, -3.553, -4.716], [-1.535, 4.441, -4.716], [-4.611, -0.891, -4.714], [-6.15, 1.777, -4.718], [-1.539, -0.888, -4.715], [-3.074, 1.776, -4.716], [-4.611, 4.443, -4.714], [-6.153, -3.553, -2.831], [-1.538, 4.441, -2.831], [-4.615, -0.888, -2.831], [-6.153, 1.776, -2.831], [-1.538, -0.888, -2.831], [-3.077, 1.776, -2.831], [-4.615, 4.441, -2.831], [-1.538, 0.888, -2.204], [-3.077, 3.553, -2.204], [-6.153, -1.776, -2.204], [-1.538, 6.217, -2.204], [-3.077, -1.776, -2.204], [-4.615, 0.888, -2.204], [-6.153, 3.553, -2.204], [-1.538, 0.888, -0.317], [-3.077, 3.553, -0.317], [-6.153, -1.776, -0.317], [-1.538, 6.217, -0.317], [-3.077, -1.776, -0.317], [-4.615, 0.888, -0.317], [-6.153, 3.553, -0.317], [-4.615, -2.664, 0.314], [-6.153, 0.0, 0.314], [-3.077, 0.0, 0.314], [-4.615, 2.664, 0.314], [0.0, 0.0, 0.314], [-1.538, 2.664, 0.314], [-3.077, 5.329, 0.314], [-4.615, -2.664, 2.206], [-6.153, 0.0, 2.206], [-3.077, 0.0, 2.206], [-4.615, 2.664, 2.206], [0.0, 0.0, 2.206], [-1.538, 2.664, 2.206], [-3.077, 5.329, 2.206], [-1.538, 0.888, 2.831], [-3.077, 3.553, 2.831], [-6.153, -1.776, 2.831], [-1.538, 6.217, 2.831], [-3.077, -1.776, 2.831], [-4.615, 0.888, 2.831], [-6.153, 3.553, 2.831], [-1.535, 0.894, 4.717], [-3.081, 3.554, 4.722], [-6.151, -1.771, 4.714], [-1.541, 6.22, 4.712], [-3.081, -1.774, 4.718], [-4.614, 0.885, 4.718], [-6.156, 3.554, 4.714], [-6.149, -3.542, 5.347], [-1.536, 4.444, 5.341], [-4.616, -0.889, 5.362], [-6.152, 1.776, 5.34], [-1.543, -0.884, 5.34], [-3.077, 1.774, 5.349], [-4.625, 4.444, 5.35], [-6.15, 1.78, 7.216], [-1.535, 4.444, 7.218], [-1.545, -0.886, 7.218], [-3.077, 1.771, 7.233], [-6.149, -3.534, 7.236], [-4.63, 4.446, 7.24], [-4.62, -0.885, 7.269], [-7.692, 2.673, 7.822], [-3.074, 5.323, 7.838], [-1.547, 2.673, 7.862], [-4.613, 2.663, 7.864], [-6.167, 0.017, 7.879], [-3.072, -0.001, 7.892], [-4.619, -2.658, 7.913], [-7.692, 2.681, 9.677], [-3.067, 5.306, 9.699], [-1.553, 2.678, 9.744], [-4.604, 2.664, 9.744], [-6.18, 0.046, 9.78], [-3.058, -0.015, 9.814], [-4.616, -2.647, 9.898], [-1.471, -0.935, 10.337], [-6.21, -3.576, 10.391], [-6.171, 1.845, 10.414], [-3.07, 1.784, 10.43], [-4.559, 4.421, 10.431], [-4.654, -0.817, 10.45], [-1.543, 4.451, 10.462], [-2.356, 6.508, 12.519], [-5.05, -2.873, 12.624], [-6.14, 2.519, 12.658], [-4.132, 4.448, 12.731], [-5.146, -0.237, 12.774], [-1.349, 3.758, 12.82], [-3.279, 1.812, 12.822], [-0.761, 1.144, 12.838], [-2.877, -0.605, 13.098], [-3.667, -2.018, 14.892], [-5.634, -3.85, 14.948], [-1.534, -0.287, 15.078], [-6.606, 1.232, 15.006], [-2.586, 4.922, 15.13], [-4.604, 3.081, 15.101], [-6.227, -1.332, 15.149], [-1.97, 2.353, 15.212], [-4.071, 0.564, 15.276], [-1.506, 3.771, 17.328], [-3.555, 1.994, 17.314], [-5.621, 0.21, 17.311], [-6.111, 2.826, 17.288], [-1.984, 6.409, 17.328], [-4.078, 4.601, 17.366], [-3.01, -0.74, 17.367], [-5.039, -2.527, 17.336], [-0.936, 1.056, 17.37], [-3.509, 6.096, 19.564], [-5.605, 4.329, 19.59], [-7.612, 2.528, 19.551], [-6.592, -2.828, 19.549], [-2.464, 0.723, 19.603], [-4.509, -1.024, 19.564], [-5.002, 1.597, 19.623], [-7.03, -0.19, 19.644], [-2.977, 3.397, 19.6]]}}, {"contact_face": "(001)", "contact_strains_percent": [-2.1, -5.4], "area_angstrom2": 57.4, "formula": "C56Pt42Si64V18", "electron_barrier_eV": 1.62, "hole_barrier_eV": 1.29, "interface_energy_J_per_m2": 0.87, "rough_electron_barrier_at_the_opposite_face_eV": 0.84, "k_mesh": [6, 4, 1], "largest_force_eV_per_angstrom": 0.154, "relaxation_settled": true, "thickest_mixed_layer_angstrom": 0.0, "contact_atoms": 60, "contact_atoms_over_3.6_angstrom_from_the_semiconductors": 44, "structure_from_the_learned_potential": {"lattice_angstrom": [[0.0, 5.329, 0.0], [-10.768, -2.664, 0.0], [-1.478, -0.486, 37.956]], "species": ["V", "V", "V", "V", "V", "V", "Pt", "Pt", "Pt", "Pt", "Pt", "Pt", "Pt", "Pt", "Pt", "Pt", "Pt", "Pt", "Si", "Si", "Si", "Si", "Si", "Si", "Si", "C", "C", "C", "C", "C", "C", "C", "Si", "Si", "Si", "Si", "Si", "Si", "Si", "C", "C", "C", "C", "C", "C", "C", "Si", "Si", "Si", "Si", "Si", "Si", "Si", "C", "C", "C", "C", "C", "C", "C", "Si", "Si", "Si", "Si", "Si", "Si", "Si", "C", "C", "C", "C", "C", "C", "C", "Si", "Si", "Si", "Si", "Si", "Si", "Si", "C", "C", "C", "C", "C", "C", "C", "Si", "Si", "Si", "Si", "Si", "Si", "Si", "C", "C", "C", "C", "C", "C", "C", "Si", "Si", "Si", "Si", "Si", "Si", "Si", "C", "C", "C", "C", "C", "C", "C", "Si", "Si", "Si", "Si", "Si", "Si", "Si", "C", "C", "C", "C", "C", "C", "C", "Si", "Si", "Si", "Si", "Si", "Si", "Si", "Si", "Pt", "Pt", "Pt", "Pt", "Pt", "Pt", "V", "V", "V", "V", "V", "V", "Pt", "Pt", "Pt", "Pt", "Pt", "Pt", "Pt", "Pt", "Pt", "Pt", "Pt", "Pt", "V", "V", "V", "V", "V", "V", "Pt", "Pt", "Pt", "Pt", "Pt", "Pt", "Pt", "Pt", "Pt", "Pt", "Pt", "Pt"], "cartesian_positions_angstrom": [[-9.412, 0.878, -14.902], [-5.729, 0.886, -14.939], [-9.4, -1.81, -14.873], [-5.711, 3.546, -14.896], [-2.287, 3.53, -14.132], [-2.25, 0.87, -14.159], [-0.16, 2.176, -13.301], [-7.544, 2.222, -13.498], [-7.56, -0.448, -13.465], [-0.175, 4.854, -13.164], [-4.322, 2.212, -13.159], [-4.34, -0.447, -13.175], [-1.992, 0.956, -11.424], [-9.1, -1.683, -11.288], [-5.964, 3.502, -11.187], [-0.057, 3.257, -10.952], [-7.675, 1.039, -11.067], [-3.015, 3.636, -11.043], [-7.536, -0.846, -9.794], [-3.417, 1.723, -9.743], [-0.115, 1.374, -9.708], [-9.386, 1.876, -9.742], [-5.887, 1.647, -9.737], [-4.596, -0.599, -9.742], [-1.403, 4.627, -9.692], [-7.676, -0.892, -7.919], [-3.091, 1.775, -7.875], [-9.238, 1.784, -7.872], [-0.01, 1.74, -7.849], [-6.141, 1.78, -7.869], [-4.61, -0.872, -7.869], [-1.543, 4.45, -7.829], [-9.235, -0.01, -7.278], [-1.545, 2.659, -7.257], [-7.686, 2.661, -7.264], [-4.615, 2.679, -7.23], [-6.147, 0.007, -7.233], [-3.079, 0.008, -7.217], [-0.003, 5.318, -7.182], [-9.228, -0.002, -5.372], [-6.158, 0.0, -5.348], [-7.691, 2.667, -5.366], [-3.079, 0.004, -5.336], [-4.616, 2.673, -5.343], [0.002, -0.008, -5.316], [-1.541, 2.661, -5.357], [0.0, 1.776, -4.718], [-7.695, -0.889, -4.72], [-9.224, 1.772, -4.716], [-4.617, -0.884, -4.711], [-6.154, 1.78, -4.718], [-1.541, 4.435, -4.709], [-3.077, 1.78, -4.713], [0.0, 1.776, -2.831], [-7.692, -0.888, -2.831], [-9.23, 1.776, -2.831], [-4.615, -0.888, -2.831], [-6.153, 1.776, -2.831], [-1.538, 4.441, -2.831], [-3.077, 1.776, -2.831], [-1.538, 0.888, -2.204], [-9.23, -1.776, -2.204], [0.0, 3.553, -2.204], [-6.153, 3.553, -2.204], [-7.692, 0.888, -2.204], [-3.077, 3.553, -2.204], [-4.615, 0.888, -2.204], [-1.538, 0.888, -0.317], [-9.23, -1.776, -0.317], [0.0, 3.553, -0.317], [-6.153, 3.553, -0.317], [-7.692, 0.888, -0.317], [-3.077, 3.553, -0.317], [-4.615, 0.888, -0.317], [-9.23, 0.0, 0.314], [-6.153, 0.0, 0.314], [-7.692, 2.664, 0.314], [-3.077, 0.0, 0.314], [-4.615, 2.664, 0.314], [0.0, 0.0, 0.314], [-1.538, 2.664, 0.314], [-9.23, 0.0, 2.206], [-6.153, 0.0, 2.206], [-7.692, 2.664, 2.206], [-3.077, 0.0, 2.206], [-4.615, 2.664, 2.206], [0.0, 0.0, 2.206], [-1.538, 2.664, 2.206], [-1.538, 0.888, 2.831], [-9.23, -1.776, 2.831], [0.0, 3.553, 2.831], [-6.153, 3.553, 2.831], [-7.692, 0.888, 2.831], [-3.077, 3.553, 2.831], [-4.615, 0.888, 2.831], [-1.541, 0.89, 4.715], [-9.229, -1.771, 4.714], [-0.0, 3.557, 4.72], [-6.148, 3.549, 4.722], [-7.69, 0.889, 4.721], [-3.079, 3.552, 4.724], [-4.618, 0.885, 4.722], [-0.003, 1.777, 5.34], [-7.685, -0.892, 5.343], [-9.228, 1.786, 5.341], [-4.615, -0.889, 5.361], [-6.152, 1.774, 5.356], [-1.542, 4.446, 5.347], [-3.081, 1.772, 5.349], [-10.776, -0.885, 7.225], [-9.225, 1.792, 7.224], [-1.546, 4.452, 7.235], [-3.082, 1.768, 7.235], [-7.682, -0.895, 7.227], [-6.146, 1.77, 7.25], [-4.616, -0.89, 7.258], [-1.556, 2.678, 7.847], [-9.22, 0.01, 7.811], [-10.772, 2.662, 7.864], [-4.605, 2.659, 7.884], [-6.16, -0.004, 7.889], [-3.08, 0.0, 7.901], [-7.678, 2.66, 7.881], [-1.566, 2.692, 9.719], [-9.218, 0.023, 9.661], [-10.773, 2.666, 9.778], [-4.583, 2.652, 9.779], [-6.189, -0.017, 9.801], [-3.094, -0.006, 9.82], [-7.658, 2.646, 9.79], [-10.759, -0.85, 10.221], [-9.216, 1.769, 10.4], [-1.545, 4.441, 10.477], [-3.047, 1.764, 10.476], [-7.754, -0.904, 10.418], [-4.645, -0.906, 10.436], [-6.101, 1.758, 10.456], [-10.948, -0.282, 12.444], [-2.359, 1.611, 12.82], [-8.662, -1.012, 12.61], [-5.156, 1.688, 12.683], [-5.062, -0.97, 12.797], [-9.231, 1.664, 12.768], [-1.568, 4.316, 12.896], [-7.043, 0.466, 13.833], [-3.641, 3.063, 14.55], [-7.032, 2.922, 13.828], [-3.667, 0.31, 14.588], [-10.667, -2.127, 14.423], [-10.598, 0.378, 14.711], [-8.571, -0.947, 15.494], [-1.76, 1.718, 15.743], [-5.643, 1.698, 15.673], [-5.698, -0.969, 15.603], [-8.619, 1.738, 15.497], [-1.716, 4.396, 15.738], [-3.721, 3.057, 17.233], [-7.335, 3.055, 17.629], [-10.484, -2.272, 17.315], [-3.727, 0.382, 17.241], [-7.337, 0.389, 17.627], [-10.482, 0.388, 17.378], [-5.377, -0.948, 18.839], [-9.051, -0.957, 19.117], [-1.743, 1.712, 18.432], [-5.373, 1.72, 18.827], [-9.052, 1.729, 19.103], [-1.73, 4.389, 18.438], [-3.388, 3.05, 19.965], [-7.057, 3.051, 20.359], [-11.106, -2.278, 20.225], [-3.391, 0.384, 19.968], [-7.06, 0.387, 20.351], [-11.103, 0.386, 20.226], [-5.112, -0.945, 21.941], [-9.093, -0.945, 21.728], [-2.202, 1.713, 22.07], [-5.115, 1.719, 21.944], [-9.092, 1.724, 21.711], [-2.201, 4.378, 22.112]]}, "structure_relaxed_in_r2scan": {"lattice_angstrom": [[0.0, 5.329, 0.0], [-10.768, -2.664, 0.0], [-1.369, -0.493, 37.881]], "species": ["V", "V", "V", "V", "V", "V", "Pt", "Pt", "Pt", "Pt", "Pt", "Pt", "Pt", "Pt", "Pt", "Pt", "Pt", "Pt", "Si", "Si", "Si", "Si", "Si", "Si", "Si", "C", "C", "C", "C", "C", "C", "C", "Si", "Si", "Si", "Si", "Si", "Si", "Si", "C", "C", "C", "C", "C", "C", "C", "Si", "Si", "Si", "Si", "Si", "Si", "Si", "C", "C", "C", "C", "C", "C", "C", "Si", "Si", "Si", "Si", "Si", "Si", "Si", "C", "C", "C", "C", "C", "C", "C", "Si", "Si", "Si", "Si", "Si", "Si", "Si", "C", "C", "C", "C", "C", "C", "C", "Si", "Si", "Si", "Si", "Si", "Si", "Si", "C", "C", "C", "C", "C", "C", "C", "Si", "Si", "Si", "Si", "Si", "Si", "Si", "C", "C", "C", "C", "C", "C", "C", "Si", "Si", "Si", "Si", "Si", "Si", "Si", "C", "C", "C", "C", "C", "C", "C", "Si", "Si", "Si", "Si", "Si", "Si", "Si", "Si", "Pt", "Pt", "Pt", "Pt", "Pt", "Pt", "V", "V", "V", "V", "V", "V", "Pt", "Pt", "Pt", "Pt", "Pt", "Pt", "Pt", "Pt", "Pt", "Pt", "Pt", "Pt", "V", "V", "V", "V", "V", "V", "Pt", "Pt", "Pt", "Pt", "Pt", "Pt", "Pt", "Pt", "Pt", "Pt", "Pt", "Pt"], "cartesian_positions_angstrom": [[-9.488, 0.877, -14.93], [-5.834, 0.885, -14.906], [-9.49, -1.793, -14.899], [-5.821, 3.534, -14.844], [-2.314, 3.542, -14.092], [-2.264, 0.869, -14.103], [-0.184, 2.212, -13.271], [-7.657, 2.224, -13.492], [-7.663, -0.458, -13.459], [-0.18, 4.899, -13.16], [-4.346, 2.195, -13.167], [-4.39, -0.464, -13.21], [-1.96, 0.97, -11.407], [-9.145, -1.698, -11.259], [-5.969, 3.495, -11.219], [-0.045, 3.34, -10.948], [-7.615, 1.014, -11.072], [-3.02, 3.685, -11.084], [-7.547, -0.876, -9.802], [-3.403, 1.785, -9.764], [-0.116, 1.448, -9.723], [-9.299, 1.853, -9.737], [-5.883, 1.676, -9.721], [-4.626, -0.636, -9.745], [-1.428, 4.639, -9.69], [-7.67, -0.893, -7.917], [-3.091, 1.78, -7.886], [-9.226, 1.788, -7.87], [-0.006, 1.744, -7.858], [-6.131, 1.779, -7.854], [-4.613, -0.871, -7.862], [-1.543, 4.46, -7.832], [-9.228, -0.009, -7.281], [-1.545, 2.664, -7.265], [-7.676, 2.663, -7.256], [-4.61, 2.682, -7.224], [-6.148, 0.005, -7.224], [-3.08, 0.012, -7.219], [0.002, 5.322, -7.189], [-9.225, -0.004, -5.371], [-6.155, 0.001, -5.34], [-7.686, 2.667, -5.358], [-3.078, 0.006, -5.334], [-4.61, 2.673, -5.338], [0.005, -0.008, -5.32], [-1.539, 2.662, -5.36], [0.002, 1.777, -4.721], [-7.692, -0.889, -4.72], [-9.221, 1.771, -4.718], [-4.615, -0.884, -4.71], [-6.152, 1.78, -4.717], [-1.539, 4.436, -4.713], [-3.074, 1.781, -4.714], [0.0, 1.776, -2.831], [-7.692, -0.888, -2.831], [-9.23, 1.776, -2.831], [-4.615, -0.888, -2.831], [-6.153, 1.776, -2.831], [-1.538, 4.441, -2.831], [-3.077, 1.776, -2.831], [-1.538, 0.888, -2.204], [-9.23, -1.776, -2.204], [0.0, 3.553, -2.204], [-6.153, 3.553, -2.204], [-7.692, 0.888, -2.204], [-3.077, 3.553, -2.204], [-4.615, 0.888, -2.204], [-1.538, 0.888, -0.317], [-9.23, -1.776, -0.317], [0.0, 3.553, -0.317], [-6.153, 3.553, -0.317], [-7.692, 0.888, -0.317], [-3.077, 3.553, -0.317], [-4.615, 0.888, -0.317], [-9.23, 0.0, 0.314], [-6.153, 0.0, 0.314], [-7.692, 2.664, 0.314], [-3.077, 0.0, 0.314], [-4.615, 2.664, 0.314], [0.0, 0.0, 0.314], [-1.538, 2.664, 0.314], [-9.23, 0.0, 2.206], [-6.153, 0.0, 2.206], [-7.692, 2.664, 2.206], [-3.077, 0.0, 2.206], [-4.615, 2.664, 2.206], [0.0, 0.0, 2.206], [-1.538, 2.664, 2.206], [-1.538, 0.888, 2.831], [-9.23, -1.776, 2.831], [0.0, 3.553, 2.831], [-6.153, 3.553, 2.831], [-7.692, 0.888, 2.831], [-3.077, 3.553, 2.831], [-4.615, 0.888, 2.831], [-1.54, 0.89, 4.71], [-9.229, -1.772, 4.71], [-0.001, 3.556, 4.716], [-6.15, 3.549, 4.717], [-7.69, 0.889, 4.718], [-3.078, 3.552, 4.72], [-4.616, 0.884, 4.717], [-0.002, 1.776, 5.339], [-7.686, -0.892, 5.344], [-9.229, 1.786, 5.342], [-4.616, -0.889, 5.357], [-6.15, 1.773, 5.355], [-1.541, 4.446, 5.345], [-3.079, 1.772, 5.347], [-10.773, -0.888, 7.221], [-9.227, 1.793, 7.223], [-1.546, 4.452, 7.228], [-3.078, 1.768, 7.231], [-7.686, -0.896, 7.226], [-6.145, 1.771, 7.245], [-4.619, -0.89, 7.25], [-1.55, 2.678, 7.842], [-9.223, 0.011, 7.816], [-10.774, 2.661, 7.868], [-4.604, 2.66, 7.88], [-6.163, -0.005, 7.89], [-3.083, -0.002, 7.893], [-7.677, 2.659, 7.883], [-1.553, 2.69, 9.714], [-9.226, 0.026, 9.669], [-10.776, 2.665, 9.782], [-4.582, 2.659, 9.774], [-6.185, -0.015, 9.8], [-3.095, -0.008, 9.808], [-7.66, 2.648, 9.792], [-10.757, -0.857, 10.249], [-9.22, 1.774, 10.409], [-1.553, 4.442, 10.47], [-3.046, 1.768, 10.44], [-7.753, -0.902, 10.409], [-4.644, -0.903, 10.442], [-6.097, 1.76, 10.455], [-11.01, -0.303, 12.474], [-2.436, 1.612, 12.77], [-8.706, -1.035, 12.579], [-5.259, 1.69, 12.714], [-5.041, -0.967, 12.803], [-9.212, 1.648, 12.792], [-1.642, 4.324, 12.917], [-7.084, 0.414, 13.81], [-3.632, 3.048, 14.525], [-7.09, 2.974, 13.826], [-3.662, 0.321, 14.577], [-10.673, -2.169, 14.436], [-10.609, 0.368, 14.706], [-8.616, -0.947, 15.518], [-1.757, 1.711, 15.745], [-5.645, 1.691, 15.608], [-5.678, -0.974, 15.574], [-8.642, 1.733, 15.509], [-1.729, 4.386, 15.748], [-3.72, 3.048, 17.21], [-7.267, 3.045, 17.587], [-10.538, -2.284, 17.328], [-3.722, 0.378, 17.222], [-7.273, 0.381, 17.58], [-10.535, 0.38, 17.374], [-5.37, -0.951, 18.823], [-8.998, -0.96, 19.054], [-1.779, 1.71, 18.448], [-5.367, 1.716, 18.8], [-8.998, 1.722, 19.038], [-1.768, 4.378, 18.455], [-3.443, 3.048, 19.958], [-7.025, 3.045, 20.334], [-11.047, -2.285, 20.156], [-3.448, 0.381, 19.959], [-7.028, 0.382, 20.321], [-11.048, 0.377, 20.164], [-5.107, -0.945, 21.948], [-9.057, -0.952, 21.658], [-2.151, 1.714, 22.009], [-5.105, 1.717, 21.954], [-9.062, 1.717, 21.642], [-2.152, 4.378, 22.04]]}}, {"contact_face": "(110)", "contact_strains_percent": [0.6, -2.7], "area_angstrom2": 57.4, "formula": "C63Pt37Si70V16", "electron_barrier_eV": 1.55, "hole_barrier_eV": 1.35, "interface_energy_J_per_m2": 1.14, "rough_electron_barrier_at_the_opposite_face_eV": 1.11, "k_mesh": [4, 4, 1], "largest_force_eV_per_angstrom": 0.086, "relaxation_settled": true, "thickest_mixed_layer_angstrom": 2.2, "contact_atoms": 53, "contact_atoms_over_3.6_angstrom_from_the_semiconductors": 31, "structure_from_the_learned_potential": {"lattice_angstrom": [[-1.538, 7.993, 0.0], [-6.153, -5.329, 0.0], [-0.506, -5.046, 38.196]], "species": ["V", "V", "V", "Pt", "Pt", "Pt", "Pt", "Pt", "Pt", "Si", "V", "V", "Pt", "Pt", "Pt", "Pt", "Pt", "Pt", "Si", "Si", "Si", "Si", "Si", "Si", "C", "C", "C", "C", "C", "C", "C", "Si", "Si", "Si", "Si", "Si", "Si", "Si", "C", "C", "C", "C", "C", "C", "C", "Si", "Si", "Si", "Si", "Si", "Si", "Si", "C", "C", "C", "C", "C", "C", "C", "Si", "Si", "Si", "Si", "Si", "Si", "Si", "C", "C", "C", "C", "C", "C", "C", "Si", "Si", "Si", "Si", "Si", "Si", "Si", "C", "C", "C", "C", "C", "C", "C", "Si", "Si", "Si", "Si", "Si", "Si", "Si", "C", "C", "C", "C", "C", "C", "C", "Si", "Si", "Si", "Si", "Si", "Si", "Si", "C", "C", "C", "C", "C", "C", "C", "Si", "Si", "Si", "Si", "Si", "Si", "Si", "C", "C", "C", "C", "C", "C", "C", "Si", "Si", "Si", "Si", "Si", "Si", "Si", "C", "C", "C", "C", "C", "C", "C", "Si", "Si", "Si", "Si", "Si", "Si", "Si", "Pt", "Pt", "Pt", "Pt", "Pt", "Pt", "Pt", "V", "V", "Pt", "Pt", "V", "V", "V", "Pt", "Pt", "Pt", "Pt", "V", "V", "V", "Pt", "Pt", "Pt", "Pt", "Pt", "Pt", "V", "V", "V", "Pt", "Pt", "Pt", "Pt", "Pt", "Pt"], "cartesian_positions_angstrom": [[-5.58, 2.078, -16.615], [-2.592, -1.486, -16.469], [-1.01, 3.007, -16.47], [-4.652, -3.258, -16.387], [-5.142, -0.592, -16.387], [-1.586, 5.668, -16.371], [-3.146, 1.223, -16.361], [-3.58, 3.862, -16.343], [-0.597, 0.336, -16.332], [-7.105, 1.89, -14.626], [-4.212, -1.843, -14.394], [-2.411, 2.676, -14.396], [-5.088, 3.289, -14.153], [-2.289, -0.058, -14.055], [-6.559, -0.511, -13.984], [-6.15, -3.606, -13.757], [-3.178, 5.256, -13.573], [-4.498, 1.076, -12.424], [-5.651, -1.771, -12.288], [-1.32, 6.218, -12.26], [-1.848, 1.307, -12.242], [-3.167, -1.435, -12.239], [-6.353, 2.975, -12.219], [-3.349, 3.269, -12.224], [-6.105, -1.786, -10.441], [-6.172, 3.513, -10.407], [-1.556, 0.929, -10.407], [-3.065, -1.734, -10.383], [-1.527, 6.175, -10.376], [-3.118, 3.541, -10.374], [-4.615, 0.888, -10.292], [-1.538, 4.405, -9.806], [-4.642, 4.45, -9.792], [-6.147, -3.556, -9.79], [-1.519, -0.873, -9.783], [-4.606, -0.86, -9.726], [-6.142, 1.744, -9.712], [-3.11, 1.771, -9.699], [-1.533, 4.426, -7.904], [-4.626, 4.445, -7.897], [-6.153, -3.551, -7.895], [-1.532, -0.879, -7.894], [-4.618, -0.893, -7.852], [-6.16, 1.776, -7.842], [-3.073, 1.778, -7.834], [-3.075, 5.327, -7.262], [-4.618, -2.667, -7.235], [-6.155, -5.324, -7.233], [-1.533, 2.663, -7.233], [-6.16, -0.006, -7.229], [-3.076, -0.004, -7.225], [-4.618, 2.67, -7.226], [-4.617, -2.668, -5.346], [-6.158, -0.003, -5.341], [-3.076, -0.003, -5.34], [-4.617, 2.668, -5.34], [-0.004, 0.004, -5.344], [-1.535, 2.666, -5.344], [-3.077, 5.328, -5.362], [-6.154, -3.552, -4.714], [-1.54, 4.441, -4.718], [-4.617, -0.89, -4.717], [-6.156, 1.777, -4.718], [-1.538, -0.89, -4.718], [-3.076, 1.777, -4.718], [-4.614, 4.442, -4.718], [-6.153, -3.553, -2.831], [-1.538, 4.441, -2.831], [-4.615, -0.888, -2.831], [-6.153, 1.776, -2.831], [-1.538, -0.888, -2.831], [-3.077, 1.776, -2.831], [-4.615, 4.441, -2.831], [-1.538, 0.888, -2.204], [-3.077, 3.553, -2.204], [-6.153, -1.776, -2.204], [-1.538, 6.217, -2.204], [-3.077, -1.776, -2.204], [-4.615, 0.888, -2.204], [-6.153, 3.553, -2.204], [-1.538, 0.888, -0.317], [-3.077, 3.553, -0.317], [-6.153, -1.776, -0.317], [-1.538, 6.217, -0.317], [-3.077, -1.776, -0.317], [-4.615, 0.888, -0.317], [-6.153, 3.553, -0.317], [-4.615, -2.664, 0.314], [-6.153, 0.0, 0.314], [-3.077, 0.0, 0.314], [-4.615, 2.664, 0.314], [0.0, 0.0, 0.314], [-1.538, 2.664, 0.314], [-3.077, 5.329, 0.314], [-4.615, -2.664, 2.206], [-6.153, 0.0, 2.206], [-3.077, 0.0, 2.206], [-4.615, 2.664, 2.206], [0.0, 0.0, 2.206], [-1.538, 2.664, 2.206], [-3.077, 5.329, 2.206], [-1.538, 0.888, 2.831], [-3.077, 3.553, 2.831], [-6.153, -1.776, 2.831], [-1.538, 6.217, 2.831], [-3.077, -1.776, 2.831], [-4.615, 0.888, 2.831], [-6.153, 3.553, 2.831], [-1.533, 0.893, 4.72], [-3.082, 3.556, 4.719], [-6.152, -1.778, 4.72], [-1.538, 6.217, 4.715], [-3.077, -1.773, 4.719], [-4.616, 0.883, 4.72], [-6.152, 3.555, 4.72], [-6.146, -3.55, 5.359], [-1.54, 4.44, 5.343], [-4.617, -0.895, 5.357], [-6.154, 1.777, 5.344], [-1.536, -0.885, 5.344], [-3.078, 1.776, 5.339], [-4.62, 4.449, 5.356], [-1.538, 4.44, 7.223], [-3.078, 1.776, 7.215], [-6.157, 1.78, 7.226], [-1.537, -0.886, 7.226], [-4.623, 4.455, 7.252], [-4.62, -0.898, 7.255], [-6.142, -3.552, 7.258], [-3.078, 0.003, 7.849], [-1.541, 2.66, 7.852], [-3.067, 5.332, 7.86], [-4.614, 2.668, 7.846], [-6.16, 0.009, 7.859], [-7.695, 2.659, 7.874], [-4.617, -2.663, 7.93], [-3.088, 0.006, 9.728], [-6.164, 0.033, 9.744], [-1.542, 2.645, 9.729], [-4.606, 2.675, 9.719], [-3.046, 5.325, 9.745], [-1.558, 7.974, 9.774], [-4.62, -2.661, 9.928], [-1.58, -0.902, 10.407], [-3.09, 1.778, 10.395], [-6.13, 1.814, 10.416], [-1.508, 4.406, 10.396], [-4.63, -0.812, 10.437], [-4.548, 4.423, 10.438], [-6.209, -3.59, 10.465], [-5.793, 2.502, 12.675], [-5.038, -0.161, 12.673], [-1.132, 3.764, 12.652], [-2.365, -0.908, 12.683], [-3.79, 4.41, 12.684], [-0.449, 1.088, 12.738], [-3.082, 1.78, 12.719], [-4.612, -2.65, 12.955], [-1.576, 6.184, 13.074], [-5.18, 4.142, 15.044], [-4.057, -1.218, 15.043], [-4.585, 1.486, 15.034], [-6.176, -2.943, 15.114], [-3.073, 5.91, 15.086], [-6.622, -0.256, 15.084], [-7.183, 2.335, 15.089], [-2.568, 3.269, 15.044], [-2.045, 0.635, 15.061], [-3.097, -2.369, 17.295], [-6.194, 1.178, 17.348], [-1.56, 2.076, 17.272], [-4.133, 2.918, 17.286], [-5.653, -1.516, 17.315], [-1.057, -0.635, 17.302], [-3.633, 0.335, 17.292], [-5.161, -4.108, 17.317], [-2.09, 4.763, 17.3], [-4.646, -2.658, 19.555], [-1.585, 6.21, 19.551], [-3.128, 1.782, 19.563], [-5.668, 2.626, 19.55], [-1.075, 3.513, 19.54], [-2.596, -0.912, 19.545], [-5.167, 0.025, 19.548], [-0.565, 0.916, 19.515], [-3.637, 4.474, 19.54]]}, "structure_relaxed_in_r2scan": {"lattice_angstrom": [[-1.538, 7.993, 0.0], [-6.153, -5.329, 0.0], [-0.52, -5.027, 38.152]], "species": ["V", "V", "V", "Pt", "Pt", "Pt", "Pt", "Pt", "Pt", "Si", "V", "V", "Pt", "Pt", "Pt", "Pt", "Pt", "Pt", "Si", "Si", "Si", "Si", "Si", "Si", "C", "C", "C", "C", "C", "C", "C", "Si", "Si", "Si", "Si", "Si", "Si", "Si", "C", "C", "C", "C", "C", "C", "C", "Si", "Si", "Si", "Si", "Si", "Si", "Si", "C", "C", "C", "C", "C", "C", "C", "Si", "Si", "Si", "Si", "Si", "Si", "Si", "C", "C", "C", "C", "C", "C", "C", "Si", "Si", "Si", "Si", "Si", "Si", "Si", "C", "C", "C", "C", "C", "C", "C", "Si", "Si", "Si", "Si", "Si", "Si", "Si", "C", "C", "C", "C", "C", "C", "C", "Si", "Si", "Si", "Si", "Si", "Si", "Si", "C", "C", "C", "C", "C", "C", "C", "Si", "Si", "Si", "Si", "Si", "Si", "Si", "C", "C", "C", "C", "C", "C", "C", "Si", "Si", "Si", "Si", "Si", "Si", "Si", "C", "C", "C", "C", "C", "C", "C", "Si", "Si", "Si", "Si", "Si", "Si", "Si", "Pt", "Pt", "Pt", "Pt", "Pt", "Pt", "Pt", "V", "V", "Pt", "Pt", "V", "V", "V", "Pt", "Pt", "Pt", "Pt", "V", "V", "V", "Pt", "Pt", "Pt", "Pt", "Pt", "Pt", "V", "V", "V", "Pt", "Pt", "Pt", "Pt", "Pt", "Pt"], "cartesian_positions_angstrom": [[-5.503, 2.099, -16.606], [-2.566, -1.485, -16.381], [-0.989, 3.018, -16.426], [-4.612, -3.244, -16.392], [-5.101, -0.59, -16.374], [-1.534, 5.679, -16.407], [-3.092, 1.231, -16.359], [-3.531, 3.869, -16.325], [-0.541, 0.343, -16.305], [-7.014, 1.892, -14.638], [-4.24, -1.837, -14.366], [-2.436, 2.643, -14.37], [-5.07, 3.327, -14.116], [-2.32, -0.053, -14.075], [-6.564, -0.472, -13.982], [-6.173, -3.597, -13.754], [-3.167, 5.26, -13.575], [-4.448, 0.996, -12.405], [-5.675, -1.761, -12.288], [-1.356, 6.216, -12.246], [-1.865, 1.298, -12.234], [-3.172, -1.426, -12.24], [-6.384, 2.977, -12.226], [-3.358, 3.253, -12.224], [-6.109, -1.782, -10.438], [-6.184, 3.508, -10.411], [-1.566, 0.939, -10.401], [-3.08, -1.737, -10.39], [-1.538, 6.182, -10.373], [-3.122, 3.538, -10.38], [-4.624, 0.89, -10.283], [-1.545, 4.41, -9.81], [-4.646, 4.447, -9.803], [-6.154, -3.553, -9.792], [-1.534, -0.87, -9.79], [-4.613, -0.861, -9.724], [-6.151, 1.747, -9.715], [-3.117, 1.775, -9.699], [-1.536, 4.423, -7.904], [-4.633, 4.444, -7.9], [-6.156, -3.552, -7.892], [-1.538, -0.878, -7.894], [-4.62, -0.896, -7.847], [-6.165, 1.774, -7.841], [-3.079, 1.78, -7.831], [-3.079, 5.326, -7.271], [-4.622, -2.669, -7.237], [-6.16, -5.324, -7.238], [-1.536, 2.663, -7.235], [-6.162, -0.007, -7.233], [-3.08, -0.002, -7.23], [-4.623, 2.67, -7.231], [-4.616, -2.67, -5.345], [-6.159, -0.001, -5.342], [-3.078, -0.004, -5.341], [-4.617, 2.668, -5.341], [-0.008, 0.004, -5.346], [-1.535, 2.666, -5.343], [-3.077, 5.328, -5.365], [-6.155, -3.552, -4.714], [-1.541, 4.44, -4.719], [-4.619, -0.892, -4.718], [-6.158, 1.778, -4.719], [-1.541, -0.89, -4.719], [-3.076, 1.776, -4.719], [-4.615, 4.442, -4.719], [-6.153, -3.553, -2.831], [-1.538, 4.441, -2.831], [-4.615, -0.888, -2.831], [-6.153, 1.776, -2.831], [-1.538, -0.888, -2.831], [-3.077, 1.776, -2.831], [-4.615, 4.441, -2.831], [-1.538, 0.888, -2.204], [-3.077, 3.553, -2.204], [-6.153, -1.776, -2.204], [-1.538, 6.217, -2.204], [-3.077, -1.776, -2.204], [-4.615, 0.888, -2.204], [-6.153, 3.553, -2.204], [-1.538, 0.888, -0.317], [-3.077, 3.553, -0.317], [-6.153, -1.776, -0.317], [-1.538, 6.217, -0.317], [-3.077, -1.776, -0.317], [-4.615, 0.888, -0.317], [-6.153, 3.553, -0.317], [-4.615, -2.664, 0.314], [-6.153, 0.0, 0.314], [-3.077, 0.0, 0.314], [-4.615, 2.664, 0.314], [0.0, 0.0, 0.314], [-1.538, 2.664, 0.314], [-3.077, 5.329, 0.314], [-4.615, -2.664, 2.206], [-6.153, 0.0, 2.206], [-3.077, 0.0, 2.206], [-4.615, 2.664, 2.206], [0.0, 0.0, 2.206], [-1.538, 2.664, 2.206], [-3.077, 5.329, 2.206], [-1.538, 0.888, 2.831], [-3.077, 3.553, 2.831], [-6.153, -1.776, 2.831], [-1.538, 6.217, 2.831], [-3.077, -1.776, 2.831], [-4.615, 0.888, 2.831], [-6.153, 3.553, 2.831], [-1.535, 0.889, 4.717], [-3.082, 3.556, 4.718], [-6.155, -1.779, 4.718], [-1.54, 6.217, 4.713], [-3.08, -1.774, 4.718], [-4.618, 0.883, 4.718], [-6.152, 3.554, 4.717], [-6.147, -3.553, 5.354], [-1.54, 4.44, 5.344], [-4.619, -0.895, 5.355], [-6.156, 1.777, 5.343], [-1.539, -0.888, 5.344], [-3.078, 1.776, 5.338], [-4.621, 4.448, 5.354], [-1.536, 4.438, 7.224], [-3.078, 1.773, 7.211], [-6.158, 1.782, 7.223], [-1.541, -0.889, 7.225], [-4.623, 4.453, 7.25], [-4.624, -0.897, 7.252], [-6.144, -3.555, 7.252], [-3.082, -0.001, 7.855], [-1.541, 2.657, 7.852], [-3.067, 5.329, 7.861], [-4.612, 2.667, 7.845], [-6.161, 0.013, 7.865], [-7.699, 2.656, 7.875], [-4.62, -2.664, 7.928], [-3.094, 0.002, 9.734], [-6.17, 0.029, 9.755], [-1.546, 2.64, 9.724], [-4.605, 2.673, 9.713], [-3.052, 5.323, 9.751], [-1.558, 7.971, 9.777], [-4.623, -2.665, 9.912], [-1.586, -0.905, 10.408], [-3.093, 1.775, 10.388], [-6.128, 1.818, 10.408], [-1.515, 4.397, 10.392], [-4.636, -0.822, 10.448], [-4.56, 4.42, 10.433], [-6.212, -3.591, 10.463], [-5.812, 2.487, 12.684], [-5.032, -0.188, 12.709], [-1.173, 3.799, 12.671], [-2.369, -0.933, 12.694], [-3.827, 4.36, 12.686], [-0.492, 1.078, 12.739], [-3.102, 1.761, 12.746], [-4.656, -2.674, 12.991], [-1.591, 6.19, 13.081], [-5.173, 4.135, 15.045], [-4.036, -1.237, 15.056], [-4.584, 1.483, 15.074], [-6.16, -2.951, 15.072], [-3.08, 5.908, 15.062], [-6.617, -0.269, 15.081], [-7.184, 2.323, 15.091], [-2.574, 3.261, 15.06], [-2.046, 0.635, 15.06], [-3.087, -2.359, 17.294], [-6.172, 1.172, 17.309], [-1.533, 2.086, 17.209], [-4.124, 2.928, 17.311], [-5.648, -1.512, 17.321], [-1.036, -0.63, 17.298], [-3.618, 0.335, 17.281], [-5.146, -4.113, 17.295], [-2.08, 4.762, 17.272], [-4.624, -2.632, 19.547], [-1.54, 6.233, 19.539], [-3.099, 1.798, 19.572], [-5.644, 2.651, 19.554], [-1.054, 3.541, 19.532], [-2.559, -0.894, 19.535], [-5.139, 0.049, 19.526], [-0.53, 0.95, 19.482], [-3.599, 4.501, 19.52]]}}, {"contact_face": "(001)", "contact_strains_percent": [1.3, -2.1], "area_angstrom2": 41.0, "formula": "C45Pt29Si52V12", "electron_barrier_eV": 1.47, "hole_barrier_eV": 1.44, "interface_energy_J_per_m2": 1.19, "rough_electron_barrier_at_the_opposite_face_eV": 0.91, "k_mesh": [6, 4, 1], "largest_force_eV_per_angstrom": 0.206, "relaxation_settled": true, "thickest_mixed_layer_angstrom": 1.6, "contact_atoms": 41, "contact_atoms_over_3.6_angstrom_from_the_semiconductors": 24, "structure_from_the_learned_potential": {"lattice_angstrom": [[0.0, 5.329, 0.0], [-7.692, -2.664, 0.0], [0.969, 0.13, 40.225]], "species": ["V", "V", "V", "V", "Pt", "Pt", "Pt", "Pt", "Si", "Pt", "Pt", "Pt", "Pt", "Si", "Si", "Si", "Si", "Si", "C", "C", "C", "C", "C", "Si", "Si", "Si", "Si", "Si", "C", "C", "C", "C", "C", "Si", "Si", "Si", "Si", "Si", "C", "C", "C", "C", "C", "Si", "Si", "Si", "Si", "Si", "C", "C", "C", "C", "C", "Si", "Si", "Si", "Si", "Si", "C", "C", "C", "C", "C", "Si", "Si", "Si", "Si", "Si", "C", "C", "C", "C", "C", "Si", "Si", "Si", "Si", "Si", "C", "C", "C", "C", "C", "Si", "Si", "Si", "Si", "Si", "C", "C", "C", "C", "C", "Si", "Si", "Si", "Si", "Si", "C", "C", "C", "C", "C", "Si", "Si", "Si", "Si", "Si", "Si", "Pt", "Pt", "Pt", "Pt", "Pt", "V", "V", "V", "V", "Pt", "Pt", "Pt", "Pt", "Pt", "Pt", "Pt", "Pt", "V", "V", "V", "V", "Pt", "Pt", "Pt", "Pt", "Pt", "Pt", "Pt", "Pt"], "cartesian_positions_angstrom": [[-6.292, 2.761, -17.486], [-2.526, 2.666, -17.37], [-2.479, 0.056, -17.311], [-6.344, 0.083, -17.236], [-4.356, -1.274, -15.971], [-4.344, 1.366, -15.919], [-0.459, 1.318, -15.841], [-0.892, 3.965, -15.83], [-6.519, 2.258, -15.111], [-2.943, 0.033, -13.754], [-6.346, 0.033, -13.732], [-1.527, 2.534, -13.597], [-4.707, 2.854, -13.549], [-4.641, 0.883, -12.361], [-0.084, 3.802, -12.239], [-1.266, 0.695, -12.226], [-2.981, 3.613, -12.214], [-6.459, -1.83, -12.215], [-4.617, 0.879, -10.463], [-3.062, 3.566, -10.369], [-0.004, 3.549, -10.372], [-1.526, 0.872, -10.366], [-6.174, -1.77, -10.365], [-3.074, 1.766, -9.791], [-4.623, -0.886, -9.778], [-6.152, 1.771, -9.768], [-0.008, 1.78, -9.726], [-1.528, 4.442, -9.713], [-3.084, 1.774, -7.898], [-4.617, -0.882, -7.892], [-6.149, 1.772, -7.882], [-0.004, 1.778, -7.854], [-1.539, 4.437, -7.848], [-4.616, 2.667, -7.246], [-3.082, 0.003, -7.234], [-6.153, 0.0, -7.231], [-7.688, 2.663, -7.225], [-1.546, 2.659, -7.225], [-6.153, -0.0, -5.346], [-3.081, 0.001, -5.348], [-4.615, 2.664, -5.355], [0.002, -0.002, -5.342], [-1.544, 2.662, -5.342], [-0.001, 1.776, -4.716], [-4.616, -0.89, -4.717], [-6.151, 1.776, -4.716], [-1.54, 4.441, -4.717], [-3.08, 1.776, -4.716], [0.0, 1.776, -2.831], [-4.615, -0.888, -2.831], [-6.153, 1.776, -2.831], [-1.538, 4.441, -2.831], [-3.077, 1.776, -2.831], [-1.538, 0.888, -2.204], [-6.153, -1.776, -2.204], [0.0, 3.553, -2.204], [-3.077, 3.553, -2.204], [-4.615, 0.888, -2.204], [-1.538, 0.888, -0.317], [-6.153, -1.776, -0.317], [0.0, 3.553, -0.317], [-3.077, 3.553, -0.317], [-4.615, 0.888, -0.317], [-6.153, 0.0, 0.314], [-3.077, 0.0, 0.314], [-4.615, 2.664, 0.314], [0.0, 0.0, 0.314], [-1.538, 2.664, 0.314], [-6.153, 0.0, 2.206], [-3.077, 0.0, 2.206], [-4.615, 2.664, 2.206], [0.0, 0.0, 2.206], [-1.538, 2.664, 2.206], [-1.538, 0.888, 2.831], [-6.153, -1.776, 2.831], [0.0, 3.553, 2.831], [-3.077, 3.553, 2.831], [-4.615, 0.888, 2.831], [-1.538, 0.892, 4.721], [-6.153, -1.779, 4.72], [0.001, 3.553, 4.719], [-3.078, 3.553, 4.719], [-4.616, 0.885, 4.719], [0.003, 1.778, 5.347], [-4.618, -0.892, 5.35], [-6.15, 1.773, 5.35], [-1.539, 4.442, 5.345], [-3.081, 1.778, 5.347], [-6.147, 1.774, 7.24], [-4.623, -0.891, 7.24], [-1.54, 4.443, 7.233], [-7.686, -0.881, 7.235], [-3.084, 1.784, 7.236], [-7.682, 2.67, 7.848], [-3.088, 0.006, 7.849], [-1.54, 2.658, 7.86], [-6.15, 0.002, 7.888], [-4.62, 2.667, 7.889], [-7.677, 2.669, 9.728], [-3.092, 0.006, 9.73], [-1.54, 2.647, 9.756], [-6.141, -0.004, 9.803], [-4.63, 2.66, 9.803], [-1.538, 4.458, 10.286], [-7.68, -0.91, 10.437], [-3.091, 1.758, 10.441], [-6.172, 1.773, 10.459], [-4.598, -0.891, 10.458], [-1.516, 1.067, 12.507], [-1.529, 4.029, 12.607], [-4.14, -0.947, 12.806], [-6.602, 1.712, 12.811], [-7.018, -0.925, 12.874], [-3.704, 1.745, 12.874], [-5.367, 2.955, 14.649], [-5.366, 0.292, 14.649], [-1.512, 2.632, 14.705], [-1.513, 0.137, 14.791], [-7.258, -1.133, 15.84], [-3.467, 1.535, 15.829], [-7.278, 1.528, 15.797], [-3.448, 4.197, 15.786], [-1.521, 2.872, 17.393], [-5.358, 2.853, 17.389], [-1.518, 0.206, 17.417], [-5.358, 0.189, 17.397], [-3.438, 4.193, 18.757], [-7.285, -1.134, 18.751], [-3.436, 1.522, 18.76], [-7.286, 1.52, 18.754], [-1.508, 2.858, 20.102], [-5.374, 2.854, 20.069], [-1.493, 0.194, 20.104], [-5.378, 0.19, 20.099], [-3.434, 4.197, 21.57], [-7.284, -1.138, 21.638], [-3.445, 1.514, 21.578], [-7.282, 1.521, 21.638]]}, "structure_relaxed_in_r2scan": {"lattice_angstrom": [[0.0, 5.329, 0.0], [-7.692, -2.664, 0.0], [1.004, 0.324, 40.24]], "species": ["V", "V", "V", "V", "Pt", "Pt", "Pt", "Pt", "Si", "Pt", "Pt", "Pt", "Pt", "Si", "Si", "Si", "Si", "Si", "C", "C", "C", "C", "C", "Si", "Si", "Si", "Si", "Si", "C", "C", "C", "C", "C", "Si", "Si", "Si", "Si", "Si", "C", "C", "C", "C", "C", "Si", "Si", "Si", "Si", "Si", "C", "C", "C", "C", "C", "Si", "Si", "Si", "Si", "Si", "C", "C", "C", "C", "C", "Si", "Si", "Si", "Si", "Si", "C", "C", "C", "C", "C", "Si", "Si", "Si", "Si", "Si", "C", "C", "C", "C", "C", "Si", "Si", "Si", "Si", "Si", "C", "C", "C", "C", "C", "Si", "Si", "Si", "Si", "Si", "C", "C", "C", "C", "C", "Si", "Si", "Si", "Si", "Si", "Si", "Pt", "Pt", "Pt", "Pt", "Pt", "V", "V", "V", "V", "Pt", "Pt", "Pt", "Pt", "Pt", "Pt", "Pt", "Pt", "V", "V", "V", "V", "Pt", "Pt", "Pt", "Pt", "Pt", "Pt", "Pt", "Pt"], "cartesian_positions_angstrom": [[-6.35, 2.576, -17.526], [-2.582, 2.544, -17.346], [-2.475, -0.116, -17.28], [-6.378, -0.107, -17.352], [-4.484, -1.435, -16.011], [-4.444, 1.196, -15.949], [-0.496, 1.193, -15.914], [-0.657, 3.823, -15.912], [-6.458, 2.378, -15.063], [-3.093, 0.07, -13.762], [-6.392, 0.195, -13.668], [-1.541, 2.372, -13.72], [-4.708, 2.99, -13.503], [-4.658, 0.997, -12.344], [-0.265, 3.721, -12.216], [-1.287, 0.594, -12.237], [-2.839, 3.645, -12.243], [-6.459, -1.691, -12.21], [-4.617, 0.906, -10.454], [-3.047, 3.578, -10.378], [-0.02, 3.555, -10.351], [-1.525, 0.877, -10.366], [-6.18, -1.745, -10.361], [-3.066, 1.783, -9.796], [-4.613, -0.871, -9.797], [-6.16, 1.787, -9.777], [-0.017, 1.79, -9.718], [-1.534, 4.454, -9.696], [-3.077, 1.786, -7.894], [-4.611, -0.871, -7.896], [-6.149, 1.786, -7.885], [-0.004, 1.788, -7.845], [-1.536, 4.45, -7.832], [-4.612, 2.678, -7.254], [-3.08, 0.014, -7.237], [-6.148, 0.011, -7.24], [-7.685, 2.673, -7.224], [-1.544, 2.67, -7.224], [-6.15, 0.006, -5.348], [-3.08, 0.008, -5.345], [-4.613, 2.672, -5.356], [0.005, 0.003, -5.338], [-1.542, 2.666, -5.337], [0.002, 1.78, -4.716], [-4.615, -0.884, -4.718], [-6.149, 1.78, -4.717], [-1.539, 4.445, -4.717], [-3.08, 1.781, -4.716], [0.0, 1.776, -2.831], [-4.615, -0.888, -2.831], [-6.153, 1.776, -2.831], [-1.538, 4.441, -2.831], [-3.077, 1.776, -2.831], [-1.538, 0.888, -2.204], [-6.153, -1.776, -2.204], [0.0, 3.553, -2.204], [-3.077, 3.553, -2.204], [-4.615, 0.888, -2.204], [-1.538, 0.888, -0.317], [-6.153, -1.776, -0.317], [0.0, 3.553, -0.317], [-3.077, 3.553, -0.317], [-4.615, 0.888, -0.317], [-6.153, 0.0, 0.314], [-3.077, 0.0, 0.314], [-4.615, 2.664, 0.314], [0.0, 0.0, 0.314], [-1.538, 2.664, 0.314], [-6.153, 0.0, 2.206], [-3.077, 0.0, 2.206], [-4.615, 2.664, 2.206], [0.0, 0.0, 2.206], [-1.538, 2.664, 2.206], [-1.538, 0.888, 2.831], [-6.153, -1.776, 2.831], [0.0, 3.553, 2.831], [-3.077, 3.553, 2.831], [-4.615, 0.888, 2.831], [-1.538, 0.886, 4.72], [-6.154, -1.779, 4.716], [0.001, 3.55, 4.715], [-3.077, 3.551, 4.715], [-4.613, 0.885, 4.716], [0.002, 1.776, 5.347], [-4.617, -0.892, 5.344], [-6.151, 1.772, 5.344], [-1.538, 4.436, 5.346], [-3.077, 1.777, 5.347], [-6.149, 1.769, 7.227], [-4.618, -0.895, 7.228], [-1.538, 4.433, 7.232], [-7.686, -0.888, 7.235], [-3.081, 1.777, 7.235], [-7.683, 2.661, 7.85], [-3.084, -0.003, 7.851], [-1.538, 2.65, 7.872], [-6.145, -0.002, 7.876], [-4.622, 2.663, 7.876], [-7.68, 2.658, 9.726], [-3.086, -0.006, 9.727], [-1.537, 2.634, 9.783], [-6.131, -0.004, 9.782], [-4.636, 2.66, 9.782], [-1.537, 4.442, 10.309], [-7.653, -0.918, 10.428], [-3.114, 1.748, 10.428], [-6.171, 1.768, 10.437], [-4.596, -0.898, 10.436], [-1.527, 1.186, 12.584], [-1.531, 4.164, 12.638], [-4.163, -0.963, 12.775], [-6.586, 1.702, 12.78], [-7.016, -0.942, 12.823], [-3.725, 1.726, 12.821], [-5.368, 2.961, 14.649], [-5.367, 0.297, 14.654], [-1.52, 2.734, 14.683], [-1.514, 0.182, 14.85], [-7.259, -1.104, 15.829], [-3.474, 1.558, 15.82], [-7.273, 1.555, 15.804], [-3.456, 4.223, 15.794], [-1.528, 2.894, 17.376], [-5.36, 2.882, 17.381], [-1.522, 0.227, 17.416], [-5.362, 0.218, 17.398], [-3.444, 4.223, 18.769], [-7.283, -1.112, 18.747], [-3.443, 1.549, 18.774], [-7.29, 1.548, 18.769], [-1.513, 2.879, 20.073], [-5.373, 2.885, 20.067], [-1.503, 0.216, 20.088], [-5.381, 0.22, 20.101], [-3.422, 4.215, 21.547], [-7.317, -1.117, 21.598], [-3.43, 1.54, 21.57], [-7.307, 1.545, 21.596]]}}], "notes_on_the_results": {"notes": ["in 2 of its 4 cells the two crystals have mixed, so the interface isn't abrupt: the barrier there is that of the mixed layer found, and not of the contact's own crystal and face, and the interface energy includes the heat of that reaction, as far as this thin cell and short search let it go", "the search could add or remove atoms at the chemical potentials given, as if from a reservoir, and the interface energy includes what that gained; had the two crystals been their only source, with pure elements left over, the same cells would give 1.86 J/m², or less if those elements reacted in turn"]}, "run_times": ["structure search with the learned potential PET-MAD, 6 runs (138 to 186 atoms): 591 to 1,211 s each on 16 vCPUs (AMD EPYC, Intel Xeon).", "r²SCAN relaxation in our DFT code, 4 runs (138 to 186 atoms): 201 to 590 s each on 16 vCPUs (AMD EPYC, Intel Xeon).", "r²SCAN single point in our DFT code (185 atoms): 842 s on 16 vCPUs (AMD EPYC).", "r²SCAN single point in our DFT code, 3 runs (138 to 186 atoms): 196 to 291 s each on 16 vCPUs (AMD EPYC)."]}